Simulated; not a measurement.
{"formula": "Sc2Zn5Sn", "space_group": "Cmcm", "property": "Bader charges", "method": {"name": "r²SCAN, with Bader's analysis of the density", "program": "our DFT code", "known_error": "In our tests on over 100 crystals, our DFT code's and VASP's mean charges of an element differed by 0.01 e in the median, and by about 0.3 e at most, in perchlorates, where our DFT code's match a calculation with all the electrons."}, "notes": ["Sites are numbered by element in the order of the structure's list, and are given only where an element's atoms differ by 0.05 e or more.", "A Bader charge is not an oxidation state: in a salt it's usually smaller, and in an alloy it also counts how the atoms share the space.", "Our own script averages the atoms' charges, and gives any maximum of the density on a bond between two like atoms of a non-metal or metalloid to those atoms.", "Electrons between the atoms, as in an electride, count as an atom's unless the density has a maximum there.", "The values leave out spin–orbit coupling."], "structure": {"cell": {"a": 4.116, "b": 15.678, "c": 8.812}, "sites": [["Sc", "4a", 0, 0, 0], ["Sc", "4c", 0, 0.1965, 0.25], ["Zn", "4c", 0, 0.3813, 0.25], ["Zn", "8f", 0, 0.1922, 0.6064], ["Zn", "8f", 0, 0.3486, 0.5242], ["Sn", "4c", 0, 0.545, 0.25]], "relaxed_in": "r²SCAN", "starting_structure": "a calculated one from the Alexandria database"}, "values": {"mean_charges_e": {"Sc": 1.53, "Zn": -0.39, "Sn": -1.14}, "charges_of_unlike_sites_e": {"Zn1": -0.17, "Zn2": -0.4, "Zn3": -0.48}, "mean_basin_volumes_Å3": {"Sc": 12.7, "Zn": 17.2, "Sn": 31.0}}, "ground_state": {"method": "r²SCAN", "program": "our DFT code", "energy_above_hull_meV_per_atom": 12, "magnetic_order": "none"}, "run_times": {"this_property": ["Our DFT code, r²SCAN single point with Bader charges (16 atoms, 400 k-points): 21 s on 16 vCPUs (AMD EPYC)."]}}